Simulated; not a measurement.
{"property": "segregation of a dopant, solute or vacancy to a planar fault", "host": "Pt", "host_structure": "fcc", "fault": "coherent twin boundary on (1 1 1)", "guest": "Li on a site of Pt", "series": ["Guests on sites of Pt at the coherent twin boundary on (1 1 1) in fcc Pt"], "definition": "A segregation energy is that of the cell with the guest at a site, less that with it at the reference, 9.1 Å from the fault's middle. A negative one means that the fault binds the guest.", "method": "r²SCAN, with plane waves and PAW, in a fixed periodic cell of 192 sites, in which the faults lie 18 Å apart and the guest 9.7 Å from its images. The learned potential PET-MAD, which knows no charge, relaxed 15 starts, with the guest or its neighbours pushed off each site. r²SCAN relaxed every atom, from each ideal site, keeping each start's symmetry. The plane waves faded out smoothly about a cutoff of 570 eV, with Gaussian smearing of 0.2 eV, and energies are taken to zero width. It was relaxed on 4×4×1 k-points, and its energy is on 7×7×2. The DFT code's search for lower electronic states ran on each final structure, on the coarser mesh, and included magnetic ones. PBEsol and RPBE repeated the main sites as single points on r²SCAN's structures, at 330 and 330 eV. The structures were scaled by 0.994 for PBEsol and 1.013 for RPBE, which brings the pure host to that functional's own volume. There is no spin–orbit coupling, and no vibration or temperature. Neighbours are listed out to 3.40 Å, or to 1.22 times the nearest one's distance if that is more.", "known_errors": "No segregation energy has been checked directly. The changes that they imply in an intrinsic fault's energy missed their check against four measured alloys of Cu and Ag, with 5 to 10% of solute: all fell, as measured, but the median error was 75% (8 mJ/m²), and the three of Cu fell too far. Wider or longer cells, or denser k-meshes, moved the energies of ten substitutional solutes in nonmagnetic elemental metals by 0.005 eV (5%) on average, and at most by 0.02. Larger cells weren't tried in compounds. A search with three times the starts and no symmetry changed one of 13 cases drawn at random, none of them an interstitial, by over 0.01 eV. That was Ni in TiN, by 0.06, which can leave its site in several directions. A metal's expansion is an estimate, corrected by the finer mesh's stress and a guessed stiffness, and can differ by 0.05 Å from its relaxed structure's.", "segregation_energy_on_the_site_nearest_the_fault's_middle_eV": {"r2SCAN": 0.055, "PBEsol": 0.033, "RPBE": 0.033}, "agreement": "The methods agree on the sign. They span 0.022, or 55% of their mean size.", "lowest_site_near_the_fault": {"height_ang": -4.57, "segregation_energy_eV": {"r2SCAN": -0.03, "PBEsol": -0.023, "RPBE": -0.023}}, "sites": [{"height_ang": 0.0, "segregation_energy_eV": {"r2SCAN": 0.055, "PBEsol": 0.033, "RPBE": 0.033}, "r2SCAN": {"without_the_guest": {"stacking": "hexagonal", "neighbours_ang": "6 Pt at 2.787, 6 Pt at 2.808", "bader_charge_e": -0.01}, "neighbours_ang": "12 Pt at 2.743", "move_off_the_site_ang": 0.0, "bader_charge_e": 0.87, "segregation_on_the_coarser_mesh_eV": 0.045}}, {"height_ang": -2.3, "segregation_energy_eV": {"r2SCAN": -0.014, "PBEsol": -0.02, "RPBE": -0.018}, "r2SCAN": {"without_the_guest": {"stacking": "cubic", "neighbours_ang": "9 Pt at 2.786, 3 Pt at 2.808", "bader_charge_e": 0.0}, "neighbours_ang": "9 Pt at 2.742, 3 Pt at 2.746", "move_off_the_site_ang": 0.04, "bader_charge_e": 0.87, "segregation_on_the_coarser_mesh_eV": -0.017}}, {"height_ang": -4.57, "segregation_energy_eV": {"r2SCAN": -0.03, "PBEsol": -0.023, "RPBE": -0.023}, "r2SCAN": {"without_the_guest": {"stacking": "cubic", "neighbours_ang": "12 Pt at 2.786", "bader_charge_e": 0.0}, "neighbours_ang": "3 Pt at 2.722, 3 Pt at 2.728, 6 Pt at 2.742", "move_off_the_site_ang": 0.0, "bader_charge_e": 0.87, "segregation_on_the_coarser_mesh_eV": -0.038}}, {"height_ang": -6.85, "segregation_energy_eV": {"r2SCAN": -0.004}, "r2SCAN": {"without_the_guest": {"stacking": "cubic", "neighbours_ang": "12 Pt at 2.787", "bader_charge_e": 0.0}, "neighbours_ang": "6 Pt at 2.727, 6 Pt at 2.742", "move_off_the_site_ang": 0.0, "bader_charge_e": 0.87, "segregation_on_the_coarser_mesh_eV": -0.005}}, {"height_ang": -9.12, "role": "the reference", "stands_at_eV": 0.0, "r2SCAN": {"without_the_guest": {"stacking": "cubic", "neighbours_ang": "12 Pt at 2.787", "bader_charge_e": 0.0}, "neighbours_ang": "6 Pt at 2.727, 6 Pt at 2.742", "move_off_the_site_ang": 0.0, "bader_charge_e": 0.87}}], "change_in_the_fault's_energy_for_each_percent_of_those_sites_mJ_per_m2": {"about": "It's an estimate for dilute guests spread at random, with no segregation. One part sums the energies on the 5 atomic planes of Pt nearest the fault, and is uncertain by about 0.6, from the reference alone. The other is from the fault's own stress, as each per cent changes the lattice by −0.085%, taken as alike along all axes.", "r2SCAN": -2.4, "its_parts": {"from_the_sites": -0.8, "from_the_lattice": -1.7}}, "relaxation_volume_at_the_reference_from_the_cell's_pressure_r2SCAN_ang3": -3.9, "clean_fault_r2SCAN": {"energy_mJ_per_m2": 163, "expansion_along_the_normal_ang": 0.04, "volume_for_each_site_ang3": 15.34}, "perfect_crystal_r2SCAN": {"space_group": "Fm-3m (225)", "unstrained_cell_to_which_the_indices_refer": {"a_ang": 3.942, "b_ang": 3.942, "c_ang": 3.942, "alpha": 90.0, "beta": 90.0, "gamma": 90.0}, "bulk_modulus_at_fixed_shape_and_sites_GPa": 271}, "structures_r2SCAN": {"about": "The atoms are those nearest the guest, in Å from it, with z along the fault's normal.", "cell_ang": [[8.361, -4.827, 0.0], [0.0, 9.655, 0.0], [0.0, 0.0, 36.49]], "at_a_height_of_0.0_ang": ["Li 0.000 0.000 0.000", "Pt -1.370 0.791 -2.238", "Pt -1.370 0.791 2.238", "Pt 0.000 -1.582 -2.238", "Pt 0.000 -1.582 2.238", "Pt 1.370 0.791 -2.238", "Pt 1.370 0.791 2.238", "Pt 1.366 2.380 0.000", "Pt 2.744 -0.007 0.000", "Pt -1.378 -2.373 0.000", "Pt 1.378 -2.373 0.000", "Pt -2.744 -0.007 0.000", "Pt -1.366 2.380 0.000", "Pt -2.801 -1.617 -2.284", "Pt -2.801 -1.617 2.284", "Pt 2.801 -1.617 -2.284", "Pt 2.801 -1.617 2.284", "Pt 0.000 3.234 -2.284", "Pt 0.000 3.234 2.284", "Pt -1.392 -0.803 -4.526", "Pt -1.392 -0.803 4.526", "Pt 0.000 1.607 -4.526", "Pt 0.000 1.607 4.526", "Pt 1.392 -0.803 -4.526", "Pt 1.392 -0.803 4.526", "Pt 4.171 2.408 0.000", "Pt 0.000 -4.816 0.000", "Pt -4.171 2.408 0.000", "Pt 4.163 0.791 -2.291", "Pt 4.163 0.791 2.291"], "at_the_reference": ["Li 0.000 0.000 0.000", "Pt 1.368 0.790 -2.223", "Pt -1.368 -0.790 2.223", "Pt 1.368 -0.790 2.223", "Pt 0.000 -1.579 -2.223", "Pt 0.000 1.579 2.223", "Pt -1.368 0.790 -2.223", "Pt 1.371 2.375 0.000", "Pt 2.742 0.000 0.000", "Pt -1.371 -2.375 0.000", "Pt 1.371 -2.375 0.000", "Pt -2.742 0.000 0.000", "Pt -1.371 2.375 0.000", "Pt 2.798 1.616 2.260", "Pt -2.798 -1.616 -2.260", "Pt 0.000 -3.231 2.260", "Pt 2.798 -1.616 -2.260", "Pt -2.798 1.616 2.260", "Pt 0.000 3.231 -2.260", "Pt 1.392 0.804 4.510", "Pt -1.392 -0.804 -4.510", "Pt 0.000 -1.607 4.510", "Pt 1.392 -0.804 -4.510", "Pt -1.392 0.804 4.510", "Pt 0.000 1.607 -4.510", "Pt -4.161 -0.790 2.262", "Pt 2.764 3.208 -2.262", "Pt -2.764 -3.208 2.262", "Pt 4.161 0.790 -2.262", "Pt -1.396 -3.998 -2.262"]}, "run_times": ["r²SCAN relaxation of the perfect crystal, in the DFT code (1 atoms): 16 s on 8 vCPUs (AMD EPYC).", "r²SCAN relaxation of a fault, with single points of it and of the perfect crystal, in the DFT code, in which at least one calculation stopped for want of memory (16 atoms): 1,510 s on 16 vCPUs (Intel Xeon).", "a search of a guest's sites and forms on the learned potential PET-MAD (192 atoms): 61 s on 16 vCPUs (Intel Xeon).", "r²SCAN runs of the wide cell without a guest, in the DFT code (192 atoms): 183 s on 16 vCPUs (AMD EPYC 9755).", "r²SCAN runs of the wide cell without a guest, in the DFT code (192 atoms): 38 s on one H100.", "r²SCAN relaxation and single point of a guest at one site, in the DFT code, 4 runs (192 atoms): 2,305 to 3,390 s each on 32 vCPUs (AMD EPYC 9755, Intel Xeon).", "r²SCAN relaxation and single point of a guest at one site, in the DFT code (192 atoms): 102 s on one H100.", "PBEsol search for the perfect crystal's volume, in the DFT code (1 atoms): 5 s on 8 vCPUs (AMD EPYC).", "PBEsol single points on r²SCAN's structures, in the DFT code, 4 runs (192 atoms): 822 to 2,828 s each on 16 vCPUs (AMD EPYC 9755, Intel Xeon).", "RPBE search for the perfect crystal's volume, in the DFT code (1 atoms): 5 s on 8 vCPUs (AMD EPYC).", "RPBE single points on r²SCAN's structures, in the DFT code, 4 runs (192 atoms): 1,022 to 1,854 s each on 16 vCPUs (Intel Xeon)."]}